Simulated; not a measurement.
{"material": "amorphous Ta₀.₇Ho₀.₃O₂.₂ on Ge", "family": "amorphous insulators on silicon, germanium and other cubic channels", "design": {"channel": "Ge", "host": "Ta", "guest": "Ho", "share": 0.3, "nitrogen": 0}, "what": "one cell of amorphous Ta₀.₇Ho₀.₃O₂.₂", "formula": "Ho9Ta21O66", "method": "Quenched from the melt with the learned potential PET-MAD, which also gave the vibrations, and relaxed with its cell in r²SCAN (our DFT code). The gap with vibrations is from one snapshot, so its difference from the gap at rest is noisy. A gap is at Γ. It passes over one filled level for every 20 anions, and up to as many empty ones that are spread over fewer than ten atoms. The optical permittivity is from r²SCAN in VASP.", "check_against_measurements": {"summary": "This method failed its check, against internal photoemission from one group on 12 channels and photoemission from seven groups on silicon. Between channels, a change in the insulator's conduction edge over the channel's valence edge was 0.68 eV off (root mean square), where 0.5 was allowed and predicting no change gives 0.70. A change of insulator was 0.69 eV off for electrons, against 0.64, and 0.87 for holes, against 0.92. Without silica, both were about twice as far off as predicting no change. Against internal photoemission, the conduction edges of insulators other than silica lay 0.5 eV too low on silicon, on average, and 0.5 eV too high on germanium. Barriers for holes were 0.7 eV too high on average, and Al₂O₃'s and HfO₂'s on silicon 0.9 to 2.3 eV too high. Nine of the alloy channels weren't compared, SiGe among them. The channel's gap, which the barrier for electrons subtracts, is unchecked, as are the density, the permittivity and the bonds.", "properties": {}}, "known_limit": "Where our DFT code holds a lanthanide's 4f shell in the core, it uses pslibrary's PAW files with an added f projector. That projector was set by agreement with VASP, so a repeat in VASP isn't wholly independent.", "caveats": ["The learned potential treated Ho as Y. DFT has Ho with its 4f shell in the core, so the edges leave out any 4f levels.", "By our own rule, a cell is partly crystallised if its cations' strongest Bragg peak is over half a perfect crystal's. Glassy ones have 0.15 to 0.4 of it, and some lie between.", "The hybrid's gaps of these glasses can miss those of real films by about 2 eV either way. Silica's is 9.9 eV against a measured 8.9 (Afanas'ev and Stesmans, 2000)."], "quench_ps": 13.8, "partly_crystallised": false, "density_g_cm3": 7.285, "optical_permittivity_zz": 3.745, "gap_ev": {"r2scan": 3.962, "hse06": 5.039, "dielectric_dependent_pbe0": 5.963, "dielectric_dependent_pbe0_with_vibrations": 5.705}, "cations": {"Ho": {"anions_around": 6.778, "median_bond_angstrom": 2.302}, "Ta": {"anions_around": 5.524, "median_bond_angstrom": 1.965}}, "largest_force_left_ev_angstrom": 0.051, "structure_from_learned_potential": {"lattice_angstrom": [[11.342, 0.0, 0.0], [0.0, 11.342, 0.0], [0.0, 0.0, 11.342]], "sites_fractional": [["O", 0.5436, 0.0289, 0.8993], ["O", 0.0187, 0.1176, 0.4505], ["Ho", 0.3444, 0.1885, 0.6478], ["Ho", 0.1109, 0.483, 0.0966], ["O", 0.6457, 0.5143, 0.3054], ["O", 0.2875, 0.0961, 0.9786], ["O", 0.9156, 0.5574, 0.8154], ["O", 0.0969, 0.8268, 0.1066], ["Ta", 0.7859, 0.9872, 0.6218], ["Ho", 0.0982, 0.5018, 0.7622], ["O", 0.658, 0.1031, 0.6229], ["Ta", 0.6295, 0.6465, 0.1919], ["O", 0.2433, 0.8588, 0.9176], ["Ho", 0.5413, 0.4182, 0.8442], ["O", 0.1874, 0.6412, 0.9635], ["O", 0.9905, 0.3596, 0.6837], ["Ta", 0.2649, 0.645, 0.3007], ["O", 0.7494, 0.993, 0.8032], ["O", 0.192, 0.6541, 0.4623], ["O", 0.5182, 0.5386, 0.1257], ["Ta", 0.9625, 0.9826, 0.352], ["O", 0.009, 0.5968, 0.5998], ["O", 0.6616, 0.9308, 0.1043], ["Ta", 0.5229, 0.9475, 0.209], ["Ta", 0.066, 0.5271, 0.4645], ["O", 0.217, 0.2525, 0.3186], ["Ho", 0.5245, 0.4246, 0.4361], ["O", 0.42, 0.5608, 0.9042], ["O", 0.4405, 0.2602, 0.4861], ["O", 0.3019, 0.0835, 0.4793], ["O", 0.2889, 0.7968, 0.2603], ["O", 0.0254, 0.3316, 0.1853], ["Ho", 0.6526, 0.8534, 0.9182], ["Ta", 0.3234, 0.6871, 0.8803], ["Ta", 0.2102, 0.2604, 0.9338], ["O", 0.2006, 0.4676, 0.5738], ["O", 0.8938, 0.8644, 0.6649], ["Ta", 0.3567, 0.1768, 0.3645], ["O", 0.0455, 0.7342, 0.7863], ["O", 0.0911, 0.0631, 0.2468], ["Ta", 0.0493, 0.2284, 0.303], ["Ta", 0.7546, 0.5791, 0.4336], ["Ta", 0.0592, 0.8163, 0.9364], ["Ta", 0.0149, 0.2282, 0.5929], ["O", 0.6981, 0.4504, 0.5132], ["O", 0.8814, 0.1485, 0.274], ["O", 0.7995, 0.6665, 0.5713], ["O", 0.6197, 0.0905, 0.2446], ["O", 0.5322, 0.772, 0.2219], ["O", 0.2878, 0.3057, 0.7997], ["O", 0.773, 0.69, 0.2806], ["O", 0.4197, 0.9261, 0.0788], ["O", 0.0387, 0.3431, 0.4449], ["O", 0.1004, 0.5862, 0.2833], ["Ta", 0.327, 0.5896, 0.5741], ["Ho", 0.9467, 0.7323, 0.1983], ["O", 0.4508, 0.4943, 0.6171], ["O", 0.6465, 0.8734, 0.6164], ["Ta", 0.3762, 0.9747, 0.8984], ["O", 0.4873, 0.3307, 0.003], ["O", 0.7308, 0.236, 0.8371], ["O", 0.7665, 0.7201, 0.8195], ["O", 0.0245, 0.8362, 0.3596], ["O", 0.87, 0.9276, 0.2153], ["O", 0.4478, 0.3274, 0.2661], ["O", 0.3863, 0.0581, 0.2485], ["O", 0.6958, 0.6879, 0.0434], ["O", 0.8034, 0.1245, 0.0354], ["O", 0.2673, 0.636, 0.7308], ["O", 0.3645, 0.0239, 0.7463], ["O", 0.0005, 0.9586, 0.9016], ["O", 0.829, 0.9776, 0.4601], ["O", 0.9189, 0.5478, 0.0794], ["O", 0.4558, 0.8063, 0.8749], ["O", 0.5079, 0.2485, 0.7487], ["Ta", 0.8205, 0.5918, 0.9507], ["Ta", 0.7702, 0.0623, 0.1756], ["O", 0.261, 0.3362, 0.0823], ["O", 0.3839, 0.5675, 0.4006], ["O", 0.0725, 0.1828, 0.9115], ["Ta", 0.6225, 0.1341, 0.7837], ["O", 0.3981, 0.7509, 0.5704], ["Ta", 0.8919, 0.703, 0.7048], ["Ta", 0.415, 0.406, 0.1261], ["O", 0.8999, 0.119, 0.6608], ["Ho", 0.901, 0.1229, 0.8698], ["O", 0.9126, 0.5364, 0.3971], ["O", 0.114, 0.4062, 0.9245], ["O", 0.9151, 0.7517, 0.9971], ["O", 0.5222, 0.9218, 0.386], ["Ho", 0.2305, 0.9548, 0.1508], ["O", 0.6055, 0.6837, 0.4514], ["O", 0.1519, 0.1799, 0.649], ["O", 0.2958, 0.5422, 0.1717], ["Ta", 0.5379, 0.8158, 0.5088], ["O", 0.7031, 0.4845, 0.9193]]}, "structure_after_r2scan": {"lattice_angstrom": [[11.471, -0.306, -0.025], [-0.306, 11.06, 0.041], [-0.025, 0.041, 11.4]], "sites_fractional": [["O", 0.5512, 0.0314, 0.8945], ["O", 0.0224, 0.1137, 0.4527], ["Ho", 0.3562, 0.1879, 0.6499], ["Ho", 0.1059, 0.4779, 0.0871], ["O", 0.6407, 0.5151, 0.3014], ["O", 0.293, 0.0977, 0.983], ["O", 0.9007, 0.5486, 0.8149], ["O", 0.0977, 0.8254, 0.1101], ["Ta", 0.7928, 0.985, 0.6204], ["Ho", 0.0854, 0.5157, 0.7643], ["O", 0.6785, 0.1088, 0.6218], ["Ta", 0.6285, 0.6515, 0.1914], ["O", 0.2463, 0.8573, 0.9251], ["Ho", 0.5105, 0.4152, 0.8462], ["O", 0.1702, 0.64, 0.9592], ["O", 0.9884, 0.3593, 0.6834], ["Ta", 0.2582, 0.6476, 0.2959], ["O", 0.7538, 0.9908, 0.8038], ["O", 0.1862, 0.66, 0.4579], ["O", 0.5111, 0.5442, 0.1256], ["Ta", 0.9634, 0.9737, 0.3526], ["O", 0.9985, 0.6017, 0.5994], ["O", 0.6639, 0.9297, 0.1007], ["Ta", 0.5259, 0.954, 0.2108], ["Ta", 0.0568, 0.5347, 0.4663], ["O", 0.2184, 0.2536, 0.3317], ["Ho", 0.5143, 0.4386, 0.435], ["O", 0.3946, 0.5518, 0.92], ["O", 0.4461, 0.2621, 0.4882], ["O", 0.3051, 0.0761, 0.4866], ["O", 0.2907, 0.8045, 0.2578], ["O", 0.0292, 0.3252, 0.1833], ["Ho", 0.6517, 0.8533, 0.9179], ["Ta", 0.3157, 0.6866, 0.8861], ["Ta", 0.2216, 0.2618, 0.9257], ["O", 0.1846, 0.4773, 0.5824], ["O", 0.8978, 0.8661, 0.6727], ["Ta", 0.3557, 0.176, 0.3713], ["O", 0.0406, 0.7285, 0.7888], ["O", 0.0946, 0.0594, 0.2493], ["Ta", 0.0532, 0.2259, 0.3051], ["Ta", 0.7517, 0.5819, 0.4315], ["Ta", 0.0596, 0.8104, 0.9411], ["Ta", 0.0261, 0.2337, 0.5906], ["O", 0.6897, 0.4472, 0.5062], ["O", 0.8871, 0.143, 0.2789], ["O", 0.7926, 0.668, 0.5724], ["O", 0.6318, 0.0957, 0.2352], ["O", 0.5323, 0.7751, 0.2237], ["O", 0.3209, 0.3101, 0.8053], ["O", 0.7719, 0.6965, 0.2813], ["O", 0.4232, 0.9351, 0.0807], ["O", 0.0344, 0.3485, 0.442], ["O", 0.0947, 0.5884, 0.2739], ["Ta", 0.3179, 0.5942, 0.5737], ["Ho", 0.9469, 0.7207, 0.1995], ["O", 0.436, 0.4966, 0.6149], ["O", 0.6474, 0.871, 0.6186], ["Ta", 0.3829, 0.9791, 0.9033], ["O", 0.4717, 0.3256, 0.0092], ["O", 0.7586, 0.2354, 0.8363], ["O", 0.7633, 0.7186, 0.8236], ["O", 0.0185, 0.8245, 0.3614], ["O", 0.8735, 0.9209, 0.2133], ["O", 0.4388, 0.334, 0.2693], ["O", 0.391, 0.0603, 0.2549], ["O", 0.6977, 0.6874, 0.0437], ["O", 0.8296, 0.1244, 0.0354], ["O", 0.2665, 0.6423, 0.7337], ["O", 0.3627, 0.0241, 0.7513], ["O", 0.0026, 0.954, 0.9066], ["O", 0.8307, 0.965, 0.4608], ["O", 0.9066, 0.5275, 0.0743], ["O", 0.4539, 0.8052, 0.8811], ["O", 0.527, 0.2487, 0.7458], ["Ta", 0.8089, 0.5804, 0.9511], ["Ta", 0.7803, 0.058, 0.1703], ["O", 0.2487, 0.3322, 0.083], ["O", 0.3698, 0.5709, 0.4012], ["O", 0.0953, 0.1727, 0.8757], ["Ta", 0.6423, 0.1388, 0.7812], ["O", 0.3976, 0.7583, 0.5694], ["Ta", 0.8838, 0.701, 0.7084], ["Ta", 0.404, 0.4079, 0.1277], ["O", 0.9161, 0.1123, 0.6613], ["Ho", 0.9144, 0.119, 0.8652], ["O", 0.9077, 0.5452, 0.393], ["O", 0.1236, 0.4025, 0.9135], ["O", 0.9184, 0.7381, 0.0008], ["O", 0.5299, 0.9277, 0.3868], ["Ho", 0.2345, 0.9603, 0.1497], ["O", 0.5989, 0.6769, 0.4517], ["O", 0.1711, 0.2094, 0.6354], ["O", 0.2882, 0.5439, 0.1684], ["Ta", 0.5405, 0.8154, 0.5071], ["O", 0.6798, 0.4799, 0.9174]]}, "run_times": ["r²SCAN and HSE06 on the channel's crystal in our DFT code (8 atoms): 44 s on 16 vCPUs (Intel Xeon).", "melt, quench and vibrations of the glass with PET-MAD, 6 runs (96 atoms): 1,197 to 1,975 s each on 4 vCPUs (AMD EPYC).", "r²SCAN relaxation of the glass in our DFT code, 6 runs (96 atoms): 202 to 640 s each on 16 vCPUs (AMD EPYC, Intel Xeon).", "levels of the glass in our DFT code, once with HSE06 and twice with dielectric-dependent PBE0, 6 runs (96 atoms): 179 to 404 s each on 16 vCPUs (AMD EPYC, Intel Xeon).", "melt and quench of the insulator on the channel with PET-MAD, 10 runs (232 atoms): 652 to 1,073 s each on 16 vCPUs (AMD EPYC, Intel Xeon).", "r²SCAN relaxation of the stack in our DFT code, 10 runs (232 atoms): 427 to 1,250 s each on 16 vCPUs (AMD EPYC, Intel Xeon)."]}